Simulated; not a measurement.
{"formula": "Sb2S3", "space_group": "Pnma", "property": "an insulator's band gap by Slater's half-occupation idea, a semilocal stand-in for GW", "method": {"name": "the DFT-1/2 method, starting from the crystal as relaxed in r²SCAN+rVV10", "program": "VASP 6.6.1; Quantum ESPRESSO 7.5 for the free atoms' tabulated potentials", "run_in": "PBEsol-1/2", "in_general": "Ferreira, Marques and Teles's method (2008) adds to PBEsol the change in an atom's potential on losing half an electron, cut off to give the widest gap. It is self-consistent, without spin–orbit coupling. Against Tran and Blaha's measured gaps (2017), ours average 0.3 eV too wide for 32 semiconductors (at worst 1.0), and too narrow for five wide-gap oxides (0.5), seven wide-gap halides (1.0), and copper(I) oxide and halides (0.9). Quantum ESPRESSO's atomic code gives that change in the potential, and VASP the levels. Our own scripts trim the change, add it to the PAW data, choose the shells and radii, and find the band edges.", "caveats": ["Its base functional and its rule for d shells were kept here partly because the alternatives overshot measured gaps further, and this crystal may have been among those compared."]}, "values": {"band_gap_in_PBEsol-1/2_in_eV": 2.26, "excess_of_the_least_direct_gap_over_the_band_gap_in_PBEsol-1/2_in_eV": 0.08}, "structure": {"cell": {"a": 11.479, "b": 3.842, "c": 11.214}, "sites": [["Sb", "4c", 0.0289, 0.25, 0.1732], ["Sb", "4c", 0.3526, 0.25, 0.965], ["S", "4c", 0.0496, 0.25, 0.6223], ["S", "4c", 0.2046, 0.25, 0.3091], ["S", "4c", 0.376, 0.25, 0.5608]], "relaxed_in": "r²SCAN+rVV10", "starting_structure": "a measured one from the Crystallography Open Database"}, "notes_on_the_results": {"notes": ["Band gap in PBEsol-1/2, by VASP, on the structure that r²SCAN+rVV10 gave: 2.26 eV, indirect, from the zone-boundary point k = (0.5, 0, 0) to the zone-boundary point k = (0, 0, 0.5). The least direct gap is 2.34 eV, at a point near k = (0, 0, 0.39). Here k is in the reciprocal axes of the conventional cell.", "In plain PBEsol, the valence top's projection on the atoms' orbitals is 67% S p and 26% Sb s. Half an electron was taken from each of S 3p and Sb 5s.", "The radii were scanned on a coarser k-mesh, where plain PBEsol gives a gap of 1.24 eV. With S 3p's potential cut off at 1.52, 1.78 and 2.08 Å, the gap is 2.16, 2.28 and 2.12 eV, against 1.34 without it, so 1.76 Å was taken, at the peak of a curve through those. With Sb 5s's potential cut off at 0.85, 0.99 and 1.16 Å, the gap is 2.26, 2.28 and 2.25 eV, against 2.15 without it, so 0.98 Å was taken, at the peak of a curve through those.", "With the correction, the projection is 66% S p and 26% Sb s at the valence top, and 64% Sb p and 15% S s at the conduction bottom. The tin and lead chalcogenides that we tested have such a top too, and their gaps came out too wide by about 0.6 eV or more, partly for want of spin–orbit coupling.", "Band gap in r²SCAN+rVV10 itself, by our DFT code in the ground state: 1.47 eV, indirect, from Γ to the zone-boundary point k = (0, 0, 0.5)."], "on_the_method": {"caveats": ["With the correction, the projection is 66% S p and 26% Sb s at the valence top, and 64% Sb p and 15% S s at the conduction bottom. The tin and lead chalcogenides that we tested have such a top too, and their gaps came out too wide by about 0.6 eV or more, partly for want of spin–orbit coupling."]}}, "run_times": {"this_calculation": ["VASP, PBEsol-1/2 ground state and band-edge search, with the coarser runs that choose the correction (20 atoms, 20 k-points): 25 min on 16 vCPUs (AMD EPYC)."]}}